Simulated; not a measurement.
{"formula": "CsPaH2F8", "space_group": "P-3", "property": "relaxed structure and formation energy", "method": {"name": "r²SCAN", "program": "dft", "known_error": "On compounds of Pa to Cm in our tests, with or without rVV10, it missed over 50 measured formation enthalpies by 0.07 to 0.08 eV per atom and 147 volumes by 2.2% on average. Its competing phases and elements may have used any of our builds. Put on one zero, their energies agreed within 0.13 meV per atom in nine of ten, but about one magnetic run in fifty ended in another state."}, "notes": ["A learned potential took the relaxation's first steps, and DFT finished it. No distortion of lower symmetry was looked for, except any that an order of spins or orbitals brings, so the crystal may be unstable against one.", "The values with spin–orbit coupling rest on a further run, with no atom moved. All the others leave it out. With Pa to Cm we haven't tested the coupling's effect on the formation energy against measurement, and it can differ much between functionals and between programs.", "The hull is built from a list of measured and predicted phases of these elements, in the same method. Most of those were relaxed by a learned potential and then loosely by DFT, which in a few left the potential's cell as it was.", "In our tests the cohesive energies of Th to Cm missed by up to 1 eV per atom.", "A label such as F1 counts that element's sites, in the structure's order.", "The formation energy is relative to bcc Cs, tetragonal Pa, H₂ molecules and F₂ molecules.", "Our list of phases has no other structure of this formula, so none was compared.", "Few compounds of Pa have been made, so a missing competing phase is likelier than usual.", "Protactinium has no stable isotope, so this crystal is radioactive.", "Where empty 5f levels set the gap, that in r²SCAN can be far narrower than a hybrid functional's, and we haven't tested it against measurement.", "With spin–orbit coupling a gap in r²SCAN is usually too narrow, so it needn't be nearer the real one than the gap without."], "values": {"formation_energy_eV_per_atom": -3.101, "energy_above_hull_meV_per_atom": 49, "cohesive_energy_eV_per_atom": 4.66, "band_gap_eV": 4.88, "gap_is_direct": false, "least_direct_gap_eV": 4.9, "density_g_per_cm3": 4.34, "volume_Å3_per_atom": 16.52, "magnetic_order": "none", "formation_energy_with_spin_orbit_eV_per_atom": -3.112, "band_gap_with_spin_orbit_eV": 4.59, "least_direct_gap_with_spin_orbit_eV": 4.59, "dimensions_of_bonding": 3, "is_polar": false, "nearest_neighbours_Å": {"H–F": 0.94, "Pa–F": 2.11, "Cs–F": 3.11}, "neighbours": {"Cs": "12 F (6 at 3.11 and 6 at 3.36 Å)", "Pa": "6 F at 2.11 Å [PaF₆ octahedron, angles 86 to 94°]", "H": "1 F at 0.94 Å, facing 3 F at 2.06 Å (F–H···F 125°)", "F1": "1 H at 0.94 Å and 3 Cs at 3.11 Å", "F2": "1 H at 2.06 Å (bonded to another atom), 1 Pa at 2.11 Å and 1 Cs at 3.36 Å"}, "lowest_mixture_of_other_formulas": [{"formula": "CsPaF6", "space_group": "Cmme", "share_of_atoms": 0.667, "formation_energy_eV_per_atom": -3.902, "structure_is_from": "our own calculations"}, {"formula": "HF", "space_group": "Cmc2_1", "share_of_atoms": 0.333, "formation_energy_eV_per_atom": -1.647, "structure_is_from": "our own calculations"}], "energy_above_that_mixture_meV_per_atom": 49}, "structure": {"cell": {"a": 5.214, "c": 8.421}, "sites": [["Cs", "1a", 0, 0, 0], ["Pa", "1b", 0, 0, 0.5], ["H", "2d", "1/3", "2/3", 0.2068], ["F", "2d", "1/3", "2/3", 0.0948], ["F", "6g", 0.0222, 0.3299, 0.347]], "relaxed_in": "r²SCAN", "before_relaxation": {"source": "a calculated one from the Alexandria database", "space_group": "P-3", "cell": {"a": 5.322, "c": 8.54}, "sites": [["Cs", "1a", 0, 0, 0], ["Pa", "1b", 0, 0, 0.5], ["H", "2d", "1/3", "2/3", 0.2065], ["F", "2d", "1/3", "2/3", 0.0944], ["F", "6g", 0.0272, 0.3259, 0.3474]]}}, "notes_on_the_results": {"notes": ["No moments survive from a start with parallel spins.", "The band gap is indirect, from M to a point near k = (0.67, −0.33, 0.42). The least direct gap lies at M. Here k is in the reciprocal axes of the conventional cell."]}, "run_times": {"relaxation_and_ground_state": ["The learned potential PET-MAD, first guess at the structure, which DFT may not use (12 atoms): 8 s on 4 vCPUs (Intel Xeon).", "r²SCAN single point, 3 runs (12 atoms): from 6 s (36 k-points) to 11 s (192 k-points) on 4 vCPUs (Intel Xeon), summing to 26 s.", "r²SCAN relaxation (12 atoms, 48 k-points, 6 steps): 12 s on 4 vCPUs (Intel Xeon).", "r²SCAN single point with band energies, 2 runs (12 atoms, 48 k-points): 12 s (bands at 37 k-points) and 13 s (bands at 73 k-points) on 4 vCPUs (Intel Xeon).", "r²SCAN+SOC single point with band energies, 2 runs (12 atoms, 36 k-points): 5 s (bands at 12 k-points) and 5 s (with a search for the band edges over many further k-points) on 16 vCPUs (Intel Xeon).", "Together these used 7.4 vCPU-minutes."]}}